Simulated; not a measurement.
{"formula": "CdAlAsSe", "space_group": "R3m", "property": "point defect", "of": {"defect": "Se on As's site"}, "method": {"name": "r²SCAN+rVV10 supercell at one k-point, searched from several starting structures in PBEsol, corrected for its size, and set against HSE06's band edges", "program": "VASP 6.6.1, with our DFT code for the band edges and the permittivity, and pydefect 0.10.1 for the correction", "known_error": "This sort of defect wasn't checked systematically, but donors' levels deeper than 0.1 eV were 0.4 eV from measured ones on average, and anion vacancies' 0.6 eV; formation energies were 0.5 eV off for Schottky and Frenkel pairs, nearly all in halides, and a like calculation of neutral oxygen vacancies was 0.8 eV off."}, "notes": ["Charges from +1 to −1 were calculated, in a supercell of 48 atoms whose images lie 11.0 Å apart. There, at one mean-value k-point, away from Γ, VASP relaxed nine defect structures with PBEsol, and then, with r²SCAN+rVV10, the best at each charge that the defect held. A relaxation stops, often at its first step in the second functional, once it is predicted to gain under 4 meV more in the first or 8 meV in the second, and that gain is counted. One that runs out of steps may have up to 50 meV left. The size correction (after Kumagai and Oba) uses a static permittivity of 10.0 to 10.5 by axis.", "Only the nearest neighbours are listed, so longer bonds may be left out.", "The remaining notes are on the crystal's structure and ground state.", "The gap in r²SCAN+rVV10 is typically 20 to 30% too narrow, by our tests."], "structure": {"cell": {"a": 4.104, "c": 20.663}, "sites": [["Cd", "3a", 0, 0, 0], ["Al", "3a", 0, 0, 0.4935], ["As", "3a", 0, 0, 0.1254], ["Se", "3a", 0, 0, 0.6105]], "relaxed_in": "r²SCAN+rVV10", "starting_structure": "a calculated one, made by putting other elements into a structure from the Materials Project or the Crystallography Open Database and relaxing it with the learned potential PET-OMat"}, "values": {"host_band_gap_eV": 2.01, "stable_charges": [1, 0], "transition_levels": [{"charges": "+1/0", "above_valence_band_eV": 1.99, "below_conduction_band_eV": 0.02, "kind": "shallow donor"}], "formation_energy_with_fermi_level_at_valence_band_top_eV": {"+1": -0.75, "0": 1.24, "-1": 3.69}, "formation_energy_with_fermi_level_in_mid_gap_eV": 0.25, "growth_for_these_energies": {"favours_the_defect": "most", "chemical_potentials_from_elements_at_0_K_eV": {"Se": -1.45, "As": -0.78}, "in_equilibrium_with": ["the phases into which the crystal would decompose, in its place", "elemental Cd", "solid CdAl₂Se₄ from the Materials Project"]}, "opposite_growth": {"chemical_potentials_from_elements_at_0_K_eV": {"Se": -1.26, "As": -0.1}, "in_equilibrium_with": ["the phases into which the crystal would decompose, in its place", "solid AlAs from the Materials Project", "solid CdAs from the Materials Project"], "adds_to_formation_energy_eV": 0.49}}, "ground_state": {"method": "r²SCAN+rVV10", "program": "our DFT code", "energy_above_hull_meV_per_atom": 11, "magnetic_order": "none"}, "notes_on_the_results": {"notes": ["Aligned by the mean electrostatic potential, HSE06's valence-band top lies 0.24 eV below r²SCAN+rVV10's, and its conduction-band bottom 0.14 eV above r²SCAN+rVV10's, whose gap is 1.62 eV with the supercell's settings. Unless it is said below, a deep level stays put while those edges move, so its depth changes by that edge's shift.", "The level (+1/0) is shallow: no deeper state of its electron was found by a search that began in PBEsol, and a hydrogen-like model with a calculated band mass of 0.13 free-electron masses binds it by roughly 0.017 eV. No negative state was found to be stable in the gap (though the crossing (+1/−1) lies only 0.21 eV inside the conduction band).", "At a charge of +1, it has 3 Al at 2.57 Å and 1 Cd at 2.72 Å, where As had 3 Al at 2.48 Å and 1 Cd at 2.59 Å.", "At a charge of −1 it or the atoms near it can rearrange, but the best such structure that was found misses being stable by 0.44 eV where it comes nearest: it has 3 Al at 2.41 to 2.64 Å and 1 Cd at 2.98 Å, where As had 3 Al at 2.48 Å and 1 Cd at 2.59 Å, and lies 0.4 Å off the site, and one Cd atom has moved 1.4 Å off its site.", "These energies put the crystal 11 meV per atom above its competing phases of other formulas, which is within the functional's error, so it is taken as level with them, which narrows the chemical potentials' range or fixes them.", "At a charge of −1 the extra electrons spread widely from each of the search's usual starting structures that settled in PBEsol, whose conduction band lies too low. So four distorted starting structures were relaxed again at a k-point where that band lies 0.31 eV higher. The lowest structure that kept those electrons localised was relaxed in r²SCAN+rVV10 at the usual k-point, and kept them there too.", "With the Fermi level less than 0.75 eV above the valence-band top its energy is below zero, so it would form until it had pushed the Fermi level back."]}, "run_times": {"this_property": ["Our DFT code, r²SCAN single point, 2 runs (4 atoms): 6 s (108 k-points) and 7 s (400 k-points) on 4 vCPUs (Intel Xeon 6975P-C).", "Our DFT code, r²SCAN single point with band energies, 3 runs (4 atoms): from 4 s (108 k-points, bands at 3 k-points) to 10 s (108 k-points, bands at 68 k-points) on 4 vCPUs, summing to 21 s.", "Our DFT code, HSE06 single point (4 atoms, 108 k-points): 13 s on 16 vCPUs (AMD EPYC).", "Our DFT code, r²SCAN DFPT Γ-point phonons, permittivity and Born charges with their ground state (4 atoms, 196 k-points, 9×9×9 k-mesh for the density and further k-points of its own for the field's response): 78 s on 4 vCPUs (AMD EPYC).", "pydefect, finite-size charge corrections, 9 runs: 2 to 4 s each on 4 vCPUs (AMD EPYC), summing to 27 s.", "Its runs, timed or not, include those on the perfect crystal, and any on an element, but not those behind its hull of competing phases."]}}